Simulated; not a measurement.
{"formula": "Tb4Fe3B6", "space_group": "C2/m", "property": "altermagnetism and spin splitting", "method": {"name": "r²SCAN", "program": "our DFT code", "known_error": "Its classing of a given order agreed with a second analysis for all 137 antiferromagnets in our tests, so it is as sure as the calculated order and structure."}, "notes": ["The class leaves out the moments of the 4f electrons that are held in the core, and so holds only while those have no order of their own.", "The remaining notes are on the crystal's structure and ground state.", "Tb is calculated as trivalent, with its 4f electrons held in the core, so their moment and levels are left out. Its PAW file is pslibrary's, regenerated with an added f projector that was set by agreement with VASP.", "r²SCAN puts the magnetic metals Cr, Fe and Co too low in energy beside many of their compounds, so one that has been made can seem unstable, most of all where that element is among its competing phases.", "r²SCAN can give a metal moments that are too large, or that the real one lacks, and can choose the wrong order."], "structure": {"cell": {"a": 9.282, "b": 5.335, "c": 7.558, "beta": 105.34}, "sites": [["Tb", "4i", 0.2253, 0, 0.77], ["Tb", "4i", 0.4433, 0, 0.2313], ["Fe", "2a", 0, 0, 0], ["Fe", "4i", 0.1277, 0, 0.3322], ["B", "4h", 0, 0.1678, 0.5], ["B", "8j", 0.1668, 0.3339, 0.5012]], "relaxed_in": "r²SCAN", "starting_structure": "a calculated one from the Materials Project"}, "values": {"is_altermagnet_without_4f_moments": false, "largest_spin_moment_within_a_sphere_without_4f_moments_μB": 3.01}, "ground_state": {"method": "r²SCAN", "program": "our DFT code", "energy_above_hull_meV_per_atom": 70, "magnetic_order_without_4f_moments": "antiferromagnetic"}, "notes_on_the_results": {"notes": ["In the calculated order, spins are parallel out to 2.48 Å, and opposed in all of the Fe2–Fe2 pairs at 3.90 Å and in none at 3.96 Å. An element's sites are numbered as they come in the structure. The real crystal's pattern can be another.", "It isn't an altermagnet, since a translation takes one spin's atoms to the other's, which makes the two spins' bands the same at every k-point. None of the orders that were searched is one.", "The remaining notes are on the crystal's structure and ground state.", "The crystal's relaxation began in space group R-3m with 13 atoms in the primitive cell, and didn't keep that symmetry."]}}